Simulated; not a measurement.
{"property": "adsorption energy", "adsorbate": "Sn(NMe2)4", "adsorbate_name": "tetrakis(dimethylamido)tin", "adsorbate_formula": "C8H24N4Sn", "surface": "bare monoclinic ZrO₂(-111)", "series": ["Adsorption of the compounds M(NMe2)4 on bare monoclinic ZrO₂(-111), changing the central atom M", "Adsorption of Sn(NMe2)4 on bare oxides, changing the oxide", "Adsorption of Sn(NMe2)4 on monoclinic ZrO₂(-111), changing how the surface is ended"], "definition": "The energy of the slab with one adsorbate, less those of the relaxed clean slab and the free adsorbate, so that a negative one means binding. It has no zero-point, thermal or spin–orbit term.", "method": "Plane-wave PAW DFT, with a dipole correction and Gaussian smearing of 0.01 eV, extrapolated to none. r²SCAN+rVV10 relaxed the slabs at a cutoff of 570 eV with the Γ point. rev-vdW-DF2, RPBE-D3, HSE06-D3 and ωB97M-V are self-consistent single points on those structures, at 510 eV (570 for ωB97M-V). D3 is the dftd3 library's, with zero damping for RPBE and Becke–Johnson damping for HSE06. The free adsorbate is in a box, at Γ, relaxed from a conformer that the learned potential OrbMol chose. The DFT code's cutoffs are the middle of a smooth edge, and its single points have its search for lower electronic states. The slab's runs have no spin, and that with the adsorbate was tested for a magnetic state.", "slab": "The slab was cut from the bulk crystal, with 3 trilayers, of which the lowest is held. Its back is bare and relaxed. Its cell has 72 O and 36 Zr, and one adsorbate on one side, which is 0.75 per nm².", "search": "The learned potential PET-MAD with D3 and another learned potential proposed poses from 240 starts and 48 further moves. DFT took a few steps in 10 trials, and went on to relax 3. The search was for the whole molecule, and didn't look for its reactions, whose products may lie much lower. Starts were put in contact, so a barrier may lie between the gas and a structure here.", "known_errors": "Against 25 measured energies of small molecules on bare MgO, TiO₂ and ZnO, r²SCAN+rVV10 passed our check. It missed them by 0.12 eV on average (20% of their mean), always binding too strongly, and changes between like cases by 0.08 eV (23%). The other methods' errors in the energies were 9% in rev-vdW-DF2, 17% in RPBE-D3, 24% in HSE06-D3 and 19% in ωB97M-V. None of those adsorbates had Sn, so this case counts as unchecked. In 76 adsorptions of molecules on silicon and, less often, its oxide and nitride, mostly weak ones, the mean differences from our values corrected to CCSD(T) were 8% (0.05 eV) for r²SCAN+rVV10, 10% for rev-vdW-DF2, 12% for ωB97M-V, 15% for RPBE-D3 and 17% for HSE06-D3. In 70 random cases, two searches that were at least as thorough as this one differed by over 0.05 eV in five (by up to 1.2 eV, or about 50%), and in a sixth only one of them found a minimum with the molecule whole. So a lower structure is missed in a few per cent or more. In 25 cases, 1.3 to 2 times the area moved the energy by 0.02 eV on average (1%), and 0.19 at most. In 27 cases on nine crystalline faces, a slab half as thick again moved it by 0.01 eV on average (1%) and 0.08 at most, but on rutile TiO₂(110) the thickness moved it by up to 0.3 eV (12%).", "adsorption_energy_eV": {"r²SCAN+rVV10": -3.3, "rev-vdW-DF2": -2.68, "RPBE-D3": -2.63, "HSE06-D3": -3.43, "ωB97M-V": -3.46}, "agreement": "The 5 functionals agree on the sign. They span 0.83 eV, or 25% of r²SCAN+rVV10's value.", "log10_of_the_desorption_rate_per_s": {"about": "Only an estimate, which takes the binding energy for the barrier. Its prefactor of 1e16 per second is assumed, and could be off by two or three powers of ten. Each 0.1 eV of error in the energy is about another, and r²SCAN+rVV10 mostly binds too strongly, so the true rate is probably higher, and may lie outside the range. A reaction may come first.", "150 °C": {"r²SCAN+rVV10": -23, "range_over_the_functionals": [-25, -15]}, "300 °C": {"r²SCAN+rVV10": -13, "range_over_the_functionals": [-14, -7]}}, "in_r²SCAN+rVV10": {"geometry": {"about": "A bond here is a distance within 0.4 Å of the sum of two covalent radii, or 0.3 Å with H.", "binding": "2 of its N are each bonded to 1 Zr of the surface; its Sn is bonded to 2 O of the surface.", "bonds_to_the_surface": {"adsorbate N (which had bonds to 2 C and 1 Sn) to surface Zr (which had bonds to 6 O)": {"ang": [2.31, 2.37], "bond_index_ICOBI": [0.44, 0.41]}, "adsorbate Sn (which had bonds to 4 N) to surface O (which had bonds to 2 Zr)": {"ang": [2.24], "bond_index_ICOBI": [0.37]}, "adsorbate Sn (which had bonds to 4 N) to surface O (which had bonds to 3 Zr)": {"ang": [2.38], "bond_index_ICOBI": [0.26]}}, "height_of_its_lowest_N_over_the_outermost_O_ang": 1.09, "its_most_changed_bonds_free_and_adsorbed_ang": {"Sn–N": [[2.033, 2.21], [2.033, 2.165], [2.033, 2.072], [2.033, 2.054]], "C–N": [[1.451, 1.48], [1.45, 1.435], [1.451, 1.466], [1.451, 1.465]], "C–H": [[1.102, 1.114], [1.102, 1.092], [1.098, 1.088], [1.098, 1.108]]}, "largest_move_in_the_slab_but_for_H_ang": {"O": 0.34}, "shortest_distance_to_its_periodic_images_ang": 4.37}, "parts_of_the_energy_eV": {"straining_the_slab": 1.09, "straining_the_adsorbate": 1.72, "between_its_periodic_images_without_the_slab": -0.01, "joining_the_two_in_those_shapes": -6.1}, "rVV10's_term_within_the_whole_eV": -1.12, "bader_charges_e": {"net_on_the_adsorbate's_atoms": 0.05, "at_its_closest_bonds_before_and_after": {"adsorbate N (which had bonds to 2 C and 1 Sn)": [-1.23, -1.24], "surface Zr (which had bonds to 6 O)": [2.65, 2.65], "surface O (which had bonds to 2 Zr)": [-1.21, -1.3], "adsorbate Sn (which had bonds to 4 N)": [2.14, 2.3]}}, "dipole_of_the_free_adsorbate_debye": 0.0, "shift_of_the_vacuum_level_on_adsorption_eV": -0.31, "other_relaxed_structures": [{"binding": "2 of its N are each bonded to 1 Zr of the surface.", "closest_bonds": ["adsorbate N (which had bonds to 2 C and 1 Sn) to surface Zr (which had bonds to 6 O), 2.45 Å", "adsorbate N (which had bonds to 2 C and 1 Sn) to surface Zr (which had bonds to 6 O), 2.45 Å"], "energy_from_the_same_zero_eV": -2.63}], "structure": {"about": "In Å, from the slab's nearest atom, with z along the outward normal.", "cell_ang": [[11.97, 0.0, 0.0], [-4.981, 11.115, 0.0], [0.0, 0.0, 33.0]], "adsorbate": ["Sn -1.42 -0.70 1.58", "C -4.33 -1.65 1.95", "N -3.15 -1.18 2.61", "C -3.45 -0.61 3.91", "H -5.03 -0.83 1.65", "H -4.92 -2.32 2.60", "H -4.11 -2.23 1.05", "H -2.59 -0.07 4.31", "H -3.73 -1.39 4.63", "H -4.30 0.10 3.87", "C 1.33 -0.19 2.89", "N -0.04 -0.61 3.11", "C -0.17 -1.43 4.29", "H 1.44 0.32 1.94", "H 2.02 -1.05 2.88", "H 1.67 0.48 3.70", "H 0.07 -0.85 5.20", "H -1.18 -1.81 4.40", "H 0.52 -2.29 4.28", "C -3.22 1.76 1.74", "N -1.86 1.40 1.32", "C -0.91 2.28 2.01", "H -3.96 1.10 1.27", "H -3.34 1.67 2.82", "H -3.44 2.79 1.45", "H 0.11 2.06 1.70", "H -0.98 2.17 3.10", "H -1.13 3.33 1.76", "C -1.76 -3.77 1.93", "N -1.08 -2.82 1.02", "C 0.35 -3.08 1.20", "H -2.84 -3.70 1.85", "H -1.47 -3.61 2.97", "H -1.45 -4.79 1.65", "H 0.97 -2.33 0.70", "H 0.60 -4.10 0.85", "H 0.64 -3.07 2.25"], "nearest_atoms_of_the_slab": ["O 0.00 0.00 0.00", "Zr -1.47 1.29 -0.95", "O -2.55 3.17 -0.66", "Zr -1.99 -2.86 -1.16", "O -2.63 -0.72 -0.46", "O -0.03 -2.24 -1.55", "Zr 1.14 -4.04 -1.57", "O -0.78 -4.63 -1.16", "O -3.24 -4.43 -0.54", "O -6.20 -3.46 -0.09", "O -0.08 2.83 -0.95", "O -5.52 3.99 -0.10", "Zr 1.20 -0.59 -1.57", "O 3.04 -4.45 -0.66", "O 3.07 -0.65 -0.52", "O -6.44 -0.87 -0.99", "O -4.03 -2.34 -1.97", "O -5.65 1.46 -1.22", "Zr -2.09 -6.28 -1.00", "Zr -4.51 -0.35 -1.46", "Zr -4.46 3.15 -1.55", "O 2.39 -2.45 -2.24", "Zr -1.34 4.67 -1.29", "Zr -5.09 -4.27 -1.52", "O -3.27 1.22 -2.18", "O 1.57 -6.02 -2.09", "Zr 4.25 -2.56 -0.99", "Zr 1.83 3.35 -1.53"]}}, "orbital_levels_from_the_vacuum_eV": {"about": "A thin slab's edges differ from a thick crystal's, and may be those of either face. An empty level within 1.2 eV of the vacuum is left out.", "r²SCAN+rVV10": {"clean_slab_over_the_whole_zone": {"highest_filled": -6.85, "lowest_empty": -2.74}, "free_adsorbate": {"highest_filled": -4.72}, "with_the_adsorbate_on_the_mesh": {"highest_filled": -4.59, "lowest_empty": -2.44, "shares_of_those_on_the_adsorbate": [0.99, 0.01]}}, "HSE06": {"clean_slab_over_the_whole_zone": {"highest_filled": -7.54, "lowest_empty": -2.34}, "free_adsorbate": {"highest_filled": -5.41}, "with_the_adsorbate_on_the_mesh": {"highest_filled": -5.23, "lowest_empty": -2.07, "shares_of_those_on_the_adsorbate": [0.99, 0.01]}}}, "runs_below": "They are those on the slab with its adsorbate, and any that ran out of memory. The references' had like inputs, and are left out with their warnings. The first steps were stopped after six on purpose, which the DFT code can call a failure.", "run_times": ["run in the DFT code that needed more memory, 3 runs: 44 to 291 s each on 8 vCPUs (AMD EPYC).", "relaxations with a learned potential, and not DFT (145 atoms): 68 s on one shared H100.", "search for poses with the learned potential PET-MAD-S 1.6.0 and D3 (145 atoms): 1,680 s on 16 vCPUs (Intel Xeon).", "r²SCAN+rVV10 first steps from several poses in the DFT code, 3 runs (145 atoms): 283 to 631 s each on 8 vCPUs (AMD EPYC).", "r²SCAN+rVV10 relaxation, 3 runs (145 atoms): 320 to 522 s each on 8 vCPUs (AMD EPYC, Intel Xeon).", "r²SCAN+rVV10 single point, 2 runs (145 atoms): 176 to 348 s each on 16 vCPUs (AMD EPYC).", "rev-vdW-DF2 and RPBE single points (145 atoms): 87 s on 8 vCPUs (AMD EPYC).", "HSE06 single point (145 atoms): 23 s on one H200.", "ωB97M-V single point (145 atoms): 31 s on one H200."]}